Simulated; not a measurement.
{"formula": "Ca2PtSnO6", "space_group": "P2_1/c", "property": "Mössbauer parameters", "of": {"nucleus": "119Sn"}, "method": {"name": "r²SCAN", "program": "dft", "known_error": "In our tests its isomer shifts missed 27 measured ones by 0.12 mm/s on average, and its splittings were typically a quarter off, and too large for tin(II)."}, "notes": ["The parameters are for atoms at rest. Velocities are for the γ ray of 23.87 keV. The splitting has the sign of eQVzz, for the excited level's tabulated quadrupole moment Q of −132 mb (Stone, IAEA, INDC(NDS)-0833, 2021).", "The isomer shift is against CaSnO₃ or SnO₂, from the density at the nucleus by a straight line that is fitted to the measured shifts of 27 sites. How well it ranks similar crystals hasn't been tested.", "Spin–orbit coupling is left out, which can move the gradients at and beside Pt and Sn. In our tests it moved some heavy elements' by next to nothing, and Bi's in Bi₂Se₃ by over half.", "The remaining notes are on the crystal's structure and ground state.", "In our tests on compounds of Rh, Ir, Pd, Pt or Au with oxygen or a halogen, the gap in r²SCAN was typically 30 to 50% narrower than HSE06's, which may itself be too wide."], "structure": {"cell": {"a": 5.456, "b": 5.64, "c": 9.451, "beta": 124.56}, "sites": [["Ca", "4e", 0.2319, 0.0589, 0.7487], ["Pt", "2a", 0, 0, 0], ["Sn", "2d", 0.5, 0, 0.5], ["O", "4e", 0.1398, 0.2014, 0.4462], ["O", "4e", 0.245, 0.6999, 0.4441], ["O", "4e", 0.3537, 0.0382, 0.2471]], "relaxed_in": "r²SCAN", "starting_structure": "a calculated one from the Alexandria database"}, "values": {"sites": {"Sn": {"isomer_shift_mm_per_s": 0.19, "quadrupole_splitting_mm_per_s": 0.19, "Vzz_1e21_V_per_m2": -2.23, "asymmetry": 0.18, "Vzz_axis": "at 35° to its shortest bond (to O)"}}}, "ground_state": {"method": "r²SCAN", "program": "dft", "energy_above_hull_meV_per_atom": 37, "magnetic_order": "none"}, "notes_on_the_results": {"notes": ["By Löwdin's projections, Sn's valence shell holds 0.80 s and 1.52 p electrons, of which the p orbital along the axis of Vzz holds 0.52 electrons, and the two across it 0.50 each on average. These counts move charge from anions to cations, so they compare only between sites with like neighbours, and to about 0.03 electron. In our tests an imbalance of under 0.2 electron followed the gradient poorly. In a few test crystals an s electron was worth about +3.6 mm/s of shift, and a p electron −0.4."]}, "run_times": {"this_property": ["r²SCAN single point with electric field gradients (20 atoms, 160 k-points): 9 s on 16 vCPUs (AMD EPYC).", "r²SCAN single point (20 atoms, 160 k-points): 11 s on 16 vCPUs (AMD EPYC).", "Together these used 5.3 vCPU-minutes."]}}